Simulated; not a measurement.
{"formula": "Sc6Si2AsSe3", "space_group": "C2/m", "property": "orbital make-up of the electronic states", "method": {"name": "r²SCAN, with Löwdin's projections of the states", "program": "our DFT code", "known_error": "In our tests on 61 crystals, our DFT code and VASP agreed within 0.05 eV on a centre and 1 point on a share nine times in ten, but another choice of orbitals often changes a share by 10 to 60% of itself, and typically moves a centre by 0.1 eV, or by 0.3 for an early metal's d and 0.7 for a metal's p."}, "notes": ["Our DFT code projects the states on free atoms' orbitals, made orthogonal by Löwdin's method, and our own script averages over energy, so counts and shares are approximate.", "A shell's centre is the mean energy of the middle 80% of its filled states, over all its element's atoms, and its marks are the means around their 10% and 90% points. Its count includes its share of the bonds, so a formally empty shell has one too.", "Energies are from the Fermi level, and states are counted down to −17 eV. A shell may have gaps between its marks, so its centre is a mean and needn't be a level. Weight in a distant band can pull a mark far out, and the centre too.", "Densities of states are of both spins, and are converged to about 5%, except beside narrow peaks and in dips. Those at the Fermi level are averaged over about 0.1 eV, so beside a steep edge they take in its tail.", "The rest of the states lies in shells that aren't named, such as most elements' outer s, or in no orbital, as between the atoms. Most metals' empty p shells aren't projected on, so their neighbours' counts and shares take in part of that weight.", "The d shell of Sc is wide enough to take in part of the neighbours' states, so its weight in the filled states and at the Fermi level can be too high.", "These states are calculated without spin–orbit coupling, which would split Se 4p."], "values": {"filled_shells": {"Sc 3d": {"electrons_per_atom": 1.8, "centre_eV": -2.79, "lower_mark_eV": null, "upper_mark_eV": -0.7}, "Si 3p": {"electrons_per_atom": 3.4, "centre_eV": -1.96, "lower_mark_eV": -4.1, "upper_mark_eV": -1.0}, "As 4s": {"electrons_per_atom": 1.6, "centre_eV": -11.39, "lower_mark_eV": -11.6, "upper_mark_eV": -10.4}, "As 4p": {"electrons_per_atom": 4.1, "centre_eV": -3.2, "lower_mark_eV": -5.0, "upper_mark_eV": -2.0}, "Se 4p": {"electrons_per_atom": 4.8, "centre_eV": -4.49, "lower_mark_eV": -5.7, "upper_mark_eV": -3.0}}, "states_at_the_fermi_level_per_eV_per_atom": 0.2, "mean_states_per_eV_per_atom_in_ranges_from_the_fermi_level": {"−1.5 to 0 eV": 0.31, "−0.3 to 0 eV": 0.18, "0 to 0.3 eV": 0.27, "0 to 1.5 eV": 0.57}, "shares_at_the_fermi_level_percent": {"Sc 3d": 80, "Si 3p": 8, "Se 4p": 5, "As 4p": 2, "the rest": 5}, "states_at_the_fermi_level_per_eV_per_atom_of_its_element": {"Sc 3d": 0.32, "Si 3p": 0.092, "As 4s": 0.001, "As 4p": 0.045, "Se 4p": 0.042}}, "structure": {"cell": {"a": 16.95, "b": 3.859, "c": 7.794, "beta": 103.98}, "sites": [["Sc", "4i", 0.1649, 0, 0.0955], ["Sc", "4i", 0.1695, 0, 0.576], ["Sc", "4i", 0.4943, 0, 0.7549], ["Si", "4i", 0.3329, 0, 0.6656], ["As", "2a", 0, 0, 0], ["Se", "2c", 0, 0, 0.5], ["Se", "4i", 0.3347, 0, 0.1652]], "relaxed_in": "r²SCAN", "starting_structure": "a calculated one from the Alexandria database"}, "ground_state": {"method": "r²SCAN", "program": "our DFT code", "energy_above_hull_meV_per_atom": 20, "magnetic_order": "none"}, "notes_on_the_results": {"notes": ["Part of Sc 3d lies far down, among the s bands, which pull its lower mark down to −7.2 eV, so that isn't given as a value.", "Within 1.5 eV of the Fermi level the density of states, per eV and atom and averaged over about 0.1 eV, is highest (1.15) at the upper end of that range. Within 1.5 eV of the Fermi level it is lowest (0.13) at −0.45 eV."]}, "run_times": {"this_property": ["Our DFT code, r²SCAN single point with density of states (12 atoms, 500 k-points, 2,916-point k-mesh for the density of states): 73 s on 16 vCPUs (AMD EPYC)."]}}